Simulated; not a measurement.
{"formula": "Cu3Se2Br", "space_group": "Cc", "property": "band gap", "method": {"name": "HSE06, without phonons or spin–orbit coupling", "program": "dft", "known_error": "In our tests HSE06 closed several narrow gaps, of up to 0.3 eV, and an optical one of 0.75 eV. A zero can also be false where the real crystal has a lower symmetry."}, "notes": ["The calculation keeps the crystal's symmetry, so it could miss a gap that needs orbitals or charges to order, or atoms to pair.", "The remaining notes are on the crystal's structure and ground state.", "r²SCAN binds monovalent Cu in halides too weakly against divalent Cu and the metal, by 0.3 to 0.5 eV for each Cu atom in our tests against measurement. So it makes the real CuCl, CuBr and CuI unstable, and halides with less Cu too stable."], "structure": {"cell": {"a": 6.806, "b": 11.788, "c": 6.699, "beta": 109.18}, "sites": [["Cu", "4a", 0, 0.0852, 0], ["Cu", "4a", 0.034, 0.2391, 0.5051], ["Cu", "4a", 0.0414, 0.4056, 0.0218], ["Se", "4a", 0.3983, 0.2513, 0.6349], ["Se", "4a", 0.4008, 0.4185, 0.1313], ["Br", "4a", 0.3962, 0.0829, 0.1298]], "relaxed_in": "r²SCAN", "starting_structure": "a calculated one from the Alexandria database"}, "values": {"band_gap_eV": 0.0}, "ground_state": {"method": "r²SCAN", "program": "dft", "energy_above_hull_meV_per_atom": 16, "band_gap_eV": 0.0, "magnetic_order": "none"}, "run_times": {"this_property": ["HSE06 single point with band energies (12 atoms, 4×4×4 k-mesh, bands at 9 k-points): 2.2 min on 16 vCPUs (Intel Xeon).", "HSE06 single point (12 atoms, 4×4×4 k-mesh): 98 s on 16 vCPUs (Intel Xeon).", "Together these used 61 vCPU-minutes."]}}